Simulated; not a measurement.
{"formula": "KGaSe3", "space_group": "P1", "property": "orbital make-up of the electronic states", "method": {"name": "r²SCAN+rVV10, with Löwdin's projections of the states", "program": "our DFT code", "known_error": "In our tests on 61 crystals, our DFT code and VASP agreed within 0.05 eV on a centre and 1 point on a share nine times in ten, but another choice of orbitals often changes a share by 10 to 60% of itself, and typically moves a centre by 0.1 eV, or by 0.3 for an early metal's d and 0.7 for a metal's p."}, "notes": ["Our DFT code projects the states on free atoms' orbitals, made orthogonal by Löwdin's method, and our own script averages over energy, so counts and shares are approximate.", "A shell's centre is the mean energy of the middle 80% of its filled states, over all its element's atoms, and its marks are the means around their 10% and 90% points. Its count includes its share of the bonds, so a formally empty shell has one too.", "Energies are from the valence-band top, and states are counted down to −17 eV. A shell may have gaps between its marks, so its centre is a mean and needn't be a level. Weight in a distant band can pull a mark far out, and the centre too.", "The shares of the highest filled and the lowest empty state are means over any states that are degenerate with them. Those within 0.3 eV can differ, since a flatter band nearby can outweigh that state.", "The rest of the states lies in shells that aren't named, such as most elements' outer s, or in no orbital, as between the atoms. Most metals' empty p shells aren't projected on, so their neighbours' counts and shares take in part of that weight.", "These states are calculated without spin–orbit coupling, which would split Se 4p.", "The remaining notes are on the crystal's structure and ground state.", "The gap in r²SCAN+rVV10 is typically 20 to 30% too narrow, by our tests."], "caution": "The crystal's structure or ground state is in some doubt; see the notes after the results.", "values": {"filled_shells": {"K 3p": {"electrons_per_atom": 6.0, "centre_eV": -13.57, "lower_mark_eV": -13.7, "upper_mark_eV": -13.5}, "Ga 4s": {"electrons_per_atom": 1.0, "centre_eV": -6.99, "lower_mark_eV": -13.3, "upper_mark_eV": -3.9}, "Ga 4p": {"electrons_per_atom": 1.8, "centre_eV": null, "lower_mark_eV": null, "upper_mark_eV": -1.5}, "Se 4p": {"electrons_per_atom": 4.5, "centre_eV": -2.29, "lower_mark_eV": -5.2, "upper_mark_eV": -0.5}}, "shares_within_0.3_eV_of_the_valence_band_top_percent": {"Se 4p": 95, "Ga 4p": 1, "Ga 4s": 1, "the rest": 3}, "shares_within_0.3_eV_of_the_conduction_band_bottom_percent": {"Se 4p": 73, "Ga 4p": 5, "Ga 4s": 4, "the rest": 17}, "shares_of_the_highest_filled_state_percent": {"Se 4p": 96, "Ga 4p": 1, "Ga 4s": 1, "the rest": 2}, "shares_of_the_lowest_empty_state_percent": {"Se 4p": 68, "Ga 4s": 7, "Ga 4p": 3, "the rest": 22}}, "structure": {"cell": {"a": 6.899, "b": 7.124, "c": 7.405, "alpha": 112.32, "beta": 107.38, "gamma": 105.49}, "sites": [["K", "1a", 0, 0, 0], ["K", "1a", 0.4832, 0.7426, 0.3916], ["Ga", "1a", 0.3926, 0.2942, 0.6684], ["Ga", "1a", 0.902, 0.365, 0.6146], ["Se", "1a", 0.1759, 0.6972, 0.661], ["Se", "1a", 0.4733, 0.6782, 0.9076], ["Se", "1a", 0.5194, 0.269, 0.3945], ["Se", "1a", 0.6236, 0.207, 0.9113], ["Se", "1a", 0.9645, 0.4875, 0.9902], ["Se", "1a", 0.9961, 0.0556, 0.4812]], "relaxed_in": "r²SCAN+rVV10", "starting_structure": "a calculated one from the Alexandria database"}, "ground_state": {"method": "r²SCAN+rVV10", "program": "our DFT code", "energy_above_hull_meV_per_atom": 34, "magnetic_order": "none"}, "notes_on_the_results": {"notes": ["Part of Ga 4p lies far down, among the s bands, which pull its lower mark down to −13.4 eV, and can pull its centre too, which comes out at −5.60 eV, so neither is given as a value.", "The highest energy at which K 3p holds most of the states is −13.41 eV, and the next band begins 0.75 eV above that.", "The remaining notes are on the crystal's structure and ground state.", "Learned potentials relaxed some other structures of this formula and put them higher, and DFT didn't calculate them, so one may still be lower."]}, "run_times": {"this_property": ["Our DFT code, r²SCAN+rVV10 single point with density of states (10 atoms, 100 k-points, 900-point k-mesh for the density of states): 2.8 min on 16 vCPUs (Intel Xeon)."]}}